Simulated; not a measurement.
{"formula": "Na2CoTeO6", "space_group": "Cc", "property": "magnetic ordering temperature, exchange couplings and magnons", "method": {"name": "r²SCAN+U (U = 2.3 eV on Co) fit to collinear orders' energies, with a classical Monte Carlo", "program": "The DFT code and UppASD 6.0.2", "known_error": "On oxides and fluorides with a U it was mostly too low, and came within a quarter of the measured ordering temperature for 7 of 9 in our first test but only 1 of 11 in a second, where it gave 0.1 to 2 times the measured one, and it was far too high for a ferromagnetic iodide."}, "notes": ["These values belong to the calculated collinear order, which may well not be the real one, and another order would have others.", "The couplings are from the energies of collinear orders, with the relaxed crystal held. 14 runs were made, in cells of up to 80 atoms. The k-meshes have 18 to 24 points.", "The model leaves out anisotropy, which can hold a collinear order against a small gain.", "The Curie–Weiss temperature is much rougher than an ordering temperature, and can have the wrong sign where couplings compete.", "A coupling's neighbours are the number of such pairs that an atom of its first site has, on average.", "With the same couplings, quantum spins S would have mean-field and Curie–Weiss temperatures (S + 1)/S times as large as these classical ones.", "With a U the couplings and magnons may still be too strong. Classical spins order too low, which can hide that in the temperature.", "The values leave out spin–orbit coupling.", "The remaining notes are on the crystal's structure and ground state.", "The crystal's structure is within 0.1 Å of space group P-31c.", "In our tests on oxides, the gap in r²SCAN with a U missed measured ones by 0.5 eV on average, and was about as often too wide as too narrow.", "r²SCAN+U can choose the wrong magnetic order, or give one to a crystal that really has none.", "With a U, an order of the d orbitals can distort a crystal far more than it really does."], "caution": "Some of these results are doubtful; see the notes after them.", "structure": {"cell": {"a": 5.058, "b": 8.804, "c": 10.471, "beta": 90.42}, "sites": [["Na", "4a", 0, 0.1637, 0], ["Na", "4a", 0.0009, 0.1682, 0.4321], ["Co", "4a", 0.4949, 0.3305, 0.2161], ["Te", "4a", 0.4996, 0.0006, 0.716], ["O", "4a", 0.1168, 0.3321, 0.613], ["O", "4a", 0.1857, 0.0301, 0.613], ["O", "4a", 0.2, 0.3551, 0.1134], ["O", "4a", 0.3017, 0.142, 0.819], ["O", "4a", 0.314, 0.474, 0.3191], ["O", "4a", 0.3856, 0.1724, 0.3186]], "relaxed_in": "r²SCAN+U (U = 2.3 eV on Co)", "starting_structure": "a guess, made by putting other elements into another crystal's structure, and relaxing or resizing it with learned potentials"}, "values": {"neel_temperature_K": null, "mean_field_temperature_K": null, "curie_weiss_temperature_K": -0.96, "model_keeps_the_order": false, "magnon_bandwidth_meV": null, "mean_spins_with_what_they_induce_μB": {"Co": 1.0}, "chief_couplings": [{"pair": "Co–Co", "distance_Å": 5.06, "neighbours": 2, "spins": "opposed", "J_meV": -0.21}, {"pair": "Co–Co", "distance_Å": 5.08, "neighbours": 2, "spins": "half opposed", "J_meV": 0.26}, {"pair": "Co–Co", "distance_Å": 5.08, "neighbours": 2, "spins": "half opposed", "J_meV": -0.19}, {"pair": "Co–Co", "distance_Å": 5.97, "neighbours": 1, "spins": "parallel", "J_meV": 0.02}, {"pair": "Co–Co", "distance_Å": 5.97, "neighbours": 1, "spins": "parallel", "J_meV": 0.01}]}, "ground_state": {"method": "r²SCAN+U", "program": "dft", "energy_above_hull_meV_per_atom": 0, "magnetic_order": "antiferromagnetic", "kind_of_order_is_decided_in_this_method": false}, "notes_on_the_results": {"notes": ["They are fitted to E = −Σ J e·e over pairs of unit vectors, so a positive J favours parallel spins. There are 8 couplings, out to 6.0 Å, which take in those of longer bonds. The fit misses the energies by 0.00 meV per spin, where those energies span 0.53 meV per spin.", "All of one atom's couplings add up to: Co +0.46 meV. In such a sum each counts as positive where it favours this order. In the model, parallel spins lie 0.35 meV per spin above this order, with the structure held.", "Cooled in UppASD, the model ends in a spiral or canted state, 0.43 meV per spin below this order. That gain is 65.2% of the cooled state's energy. In that state the Co–Co pairs at 5.08 Å that are parallel in this order have a mean cosine of 0.00, and the Co–Co pairs at 5.08 Å that are opposed in this order have a mean cosine of 0.00.", "In a classical Monte Carlo (UppASD) the cooled state orders at 2.4 K, against 5.1 K in mean field. Since that state isn't the collinear order that was calculated, neither of its temperatures is given as a value. In one direction its order has next to no stiffness, since its layers or chains are hardly coupled or since couplings cancel, and a lone layer or chain of such spins never quite orders. So the Monte Carlo's figure is only an estimate: the temperature at which the order spreads across the finite sample that was simulated, or across one of its layers. Whether and where the real crystal orders would depend on its anisotropy and on quantum fluctuations, which are left out.", "The remaining notes are on the crystal's structure and ground state.", "The crystal's relaxation began in space group P-31c with 20 atoms in the primitive cell, and didn't keep that symmetry.", "The magnetic order is undecided, since the lowest states are too close to rank with confidence."]}, "run_times": {"this_property": ["r²SCAN+U single point, 14 runs (spin-polarised): from 24 s (40 atoms, 24 k-points) to 2.9 min (80 atoms, 18 k-points) on 16 vCPUs, summing to 21 min.", "UppASD, classical Heisenberg Monte Carlo temperature scan with the model's ground state (4 spins and 16 couplings per cell, supercells of some thousands of spins): 34 s on 16 vCPUs (AMD EPYC).", "Together these used 5.7 vCPU-hours."]}}